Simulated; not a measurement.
{"formula": "Pt2Bi3", "space_group": "R-3c", "property": "plasma frequency and Fermi velocity", "method": {"name": "r²SCAN+rVV10", "program": "The DFT code and BoltzTraP2 26.3.1", "known_error": "In our tests on 28 metals, its plasma frequencies missed the measured ones by 13% in the median and were mostly too high, most of all in the magnets Fe and FeSn, at 1.7 and 2.6 times the measured."}, "notes": ["BoltzTraP2 interpolated the bands from 670 irreducible k-points. The sums over the Fermi surface are at 300 K, without spin–orbit coupling. The plasma frequency is Drude's, unscreened. All electrons are taken to have one mean free path λ, which isn't calculated. Correlations that make electrons heavier are left out."], "structure": {"cell": {"a": 7.241, "c": 16.891}, "sites": [["Pt", "12c", 0, 0, 0.1574], ["Bi", "18e", 0.3261, 0, 0.25]], "relaxed_in": "r²SCAN+rVV10", "starting_structure": "a calculated one from the Alexandria database"}, "values": {"plasma_frequency_eV": 3.97, "rms_fermi_velocity_1e5_m_per_s": 6.13, "resistivity_times_mean_free_path_1e-16_ohm_m2": 20.3, "lowest_plasma_frequency_eV": 3.88, "highest_plasma_frequency_eV": 4.14, "resistivity_times_mean_free_path_along_best_axis_1e-16_ohm_m2": 19.1, "resistivity_times_mean_free_path_along_worst_axis_1e-16_ohm_m2": 21.0}, "ground_state": {"method": "r²SCAN+rVV10", "program": "dft", "energy_above_hull_meV_per_atom": 78, "magnetic_order": "none"}, "notes_on_the_results": {"notes": ["The plasma frequency is 3.88 eV in the ab plane and 4.14 along c, with a root mean square of 3.97. On their own k-mesh, these sums have 0.41 states per eV and atom at the Fermi level.", "The resistivity times λ is 21.0 × 10⁻¹⁶ Ω m² in the ab plane and 19.1 along c, with a harmonic mean of 20.3."]}, "run_times": {"this_property": ["r²SCAN+rVV10 single point with band energies, 7 runs (10 atoms, 6×6×6 k-mesh): from 9 s (bands at 44 k-points) to 59 s (bands at 670 k-points) on 16 vCPUs, summing to 2.5 min.", "BoltzTraP2, band interpolation and Boltzmann transport, 4 runs (10 atoms, 4 bands): from 4 s (44 irreducible k-points) to 8 s (670 irreducible k-points) on 4 vCPUs (AMD EPYC), summing to 23 s.", "Together these used 42 vCPU-minutes."]}}